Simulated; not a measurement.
{"formula": "ScMnNiGe2", "space_group": "I-4m2", "property": "relaxed structure and formation energy", "method": {"name": "r²SCAN", "program": "dft", "known_error": "On magnetic metals in our tests, it missed measured formation enthalpies by 0.08 eV per atom and volumes by 2% on average. Its competing phases and elements may have used any of our builds. Put on one zero, their energies agreed within 0.13 meV per atom in nine of ten, but about one magnetic run in fifty ended in another state."}, "notes": ["A learned potential took the relaxation's first steps, and DFT finished it. No distortion of lower symmetry was looked for, except any that an order of spins or orbitals brings, so the crystal may be unstable against one.", "The hull is built from a list of measured and predicted phases of these elements, in the same method. Most of those were relaxed by a learned potential and then loosely by DFT, which in a few left the potential's cell as it was.", "In our tests the cohesive energies of 22 transition metals missed by 0.4 eV per atom on average, and a compound carries its elements' errors in proportion.", "The states at the Fermi level are averaged over about 0.1 eV.", "Our list of phases has no other structure of this formula, so none was compared.", "r²SCAN can give a metal moments that are too large, or that the real one lacks, and can choose the wrong order."], "caution": "Some of these results are doubtful; see the notes after them.", "structure": {"cell": {"a": 3.861, "c": 10.58}, "sites": [["Sc", "2a", 0, 0, 0], ["Mn", "2c", 0, 0.5, 0.25], ["Ni", "2d", 0, 0.5, 0.75], ["Ge", "4e", 0, 0, 0.3867]], "relaxed_in": "r²SCAN", "before_relaxation": {"source": "a guess, made by putting other elements into a known structure and scaling its cell", "space_group": "I-4m2", "cell": {"a": 3.905, "c": 10.166}, "sites": [["Sc", "2a", 0, 0, 0], ["Mn", "2c", 0, 0.5, 0.25], ["Ni", "2d", 0, 0.5, 0.75], ["Ge", "4e", 0, 0, 0.3699]]}}, "values": {"formation_energy_eV_per_atom": -0.524, "energy_above_hull_meV_per_atom": 53, "cohesive_energy_eV_per_atom": 4.46, "band_gap_eV": 0.0, "states_at_fermi_level_per_eV_per_atom": 0.38, "unenhanced_sommerfeld_coefficient_mJ_per_K2_per_mol_of_atoms": 0.89, "density_g_per_cm3": 6.4, "volume_Å3_per_atom": 15.77, "magnetic_order": "antiferromagnetic", "kind_of_order_is_decided_in_this_method": true, "net_moment_μB_per_formula_unit": 0.0, "dimensions_of_bonding": 3, "is_polar": false, "nearest_neighbours_Å": {"Ge–Ge": 2.4, "Mn–Ge": 2.41, "Ni–Ge": 2.41, "Sc–Ge": 2.98}, "neighbours": {"Sc": "8 Ge at 2.98 Å, 4 Mn at 3.27 Å and 4 Ni at 3.27 Å", "Mn": "4 Ge at 2.41 Å, 4 Ni at 2.73 Å and 4 Sc at 3.27 Å [distorted cuboctahedron]", "Ni": "4 Ge at 2.41 Å, 4 Mn at 2.73 Å and 4 Sc at 3.27 Å [distorted cuboctahedron]", "Ge": "1 Ge at 2.40 Å, 2 Mn at 2.41 Å, 2 Ni at 2.41 Å and 4 Sc at 2.98 Å"}, "shortest_distances_of_other_pairs_Å": {"Sc–Sc": 3.86, "Mn–Mn": 3.86, "Ni–Ni": 3.86}, "lowest_mixture_of_other_formulas": [{"formula": "Sc3Ni4Ge4", "space_group": "Immm", "share_of_atoms": 0.489, "formation_energy_eV_per_atom": -0.764, "structure_is_from": "the Materials Project"}, {"formula": "ScMnGe2", "space_group": "Pbam", "share_of_atoms": 0.267, "formation_energy_eV_per_atom": -0.553, "structure_is_from": "the Materials Project"}, {"formula": "Mn5Ge3", "space_group": "P6_3/mcm", "share_of_atoms": 0.178, "formation_energy_eV_per_atom": -0.193, "structure_is_from": "the Materials Project"}, {"formula": "MnNiGe", "space_group": "P-62m", "share_of_atoms": 0.067, "formation_energy_eV_per_atom": -0.334, "structure_is_from": "our own calculations"}], "energy_above_that_mixture_meV_per_atom": 53}, "notes_on_the_results": {"notes": ["The formation energy is relative to hcp Sc (ferromagnetic in r²SCAN, unlike the real metal; the moments lower that metal by about 40 meV per Sc atom), antiferromagnetic δ-Mn (lower in r²SCAN than its usual form), ferromagnetic fcc Ni and diamond Ge.", "A non-collinear magnetic order, of which none was calculated, is likely to be lower.", "In its magnetic order, a distortion strains the crystal by up to 0.5% and shifts atoms by up to 0.01 Å, which is averaged out in the structure that is given."]}, "run_times": {"relaxation_and_ground_state": ["The learned potential PET-OMat, first guess at the structure, which DFT may not use (5 atoms): 9 s on 4 vCPUs (AMD EPYC).", "r²SCAN single point, 7 runs (spin-polarised): from 9 s (5 atoms, 147 k-points) to 41 s (5 atoms, 2,304 k-points) on 4 vCPUs (AMD EPYC), summing to 2.4 min.", "r²SCAN single point, 5 runs (spin-polarised): from 16 s (10 atoms, 288 k-points, light settings) to 88 s (20 atoms, 576 k-points) on 16 vCPUs (AMD EPYC), summing to 3.2 min.", "r²SCAN relaxation (5 atoms, 512 k-points, spin-polarised, 6 steps): 27 s on 4 vCPUs (AMD EPYC).", "r²SCAN relaxation, 2 runs (spin-polarised, 6 steps): 33 s (10 atoms, 240 k-points) and 64 s (20 atoms, 144 k-points) on 16 vCPUs (AMD EPYC).", "r²SCAN single point with band energies (20 atoms, 576 k-points, bands at 160 k-points, spin-polarised): 2.3 min on 16 vCPUs (AMD EPYC).", "Together these used 2.1 vCPU-hours."]}}